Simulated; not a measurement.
{"formula": "Ba3Zr2S6", "space_group": "R-3c", "property": "optical response and colour of a metal", "method": {"name": "r²SCAN+rVV10", "program": "dft", "known_error": "In our tests on 21 metals, its reflectance near 633 nm missed the measured one by 4 percentage points in the median, but by 19 to 28 in copper, TiN and AuAl₂, and in an earlier test by 38 in VN."}, "notes": ["The spectrum is that of independent particles, without local fields or spin–orbit coupling. The free electrons' damping isn't calculated, but taken as 0.1 eV. The transitions between bands are smeared by 0.1 eV, and their lifetimes, which would smooth peaks and dips, are left out.", "A reflectance is a flat surface's at normal incidence, and the colour is that of its mirror reflection in daylight. They and ε are means over polarisations. The film is free-standing and has that mean ε, and the sunlight is AM1.5G. The sphere is far smaller than the wavelength, and a value for a range is a mean over photon energy. The dip is the lowest clear local minimum from 390 to 750 nm, and its place is only rough.", "The lowest plasmon is taken as the first energy at which ε₁ rises through zero with an ε₂ under 2, or under 5 if that zero is sharp. The strongest peak of energy loss can lie far higher."], "values": {"unscreened_plasma_energy_of_free_electrons_eV": 1.41, "least_unscreened_plasma_energy_over_polarisations_eV": 0.86, "polarisation_of_plasmon_and_onset": "along c", "lowest_plasmon_eV": 1.65, "interband_onset_eV": null, "width_of_clear_window_above_plasmon_eV": 1.12, "reflectance_percent": {"450 nm": 21, "550 nm": 17, "633 nm": 14, "650 nm": 13}, "permittivity_at_633_nm": {"ε1": 4.9, "ε2": 0.58}, "dip_in_reflectance": {"wavelength_nm": 700, "reflectance_percent": 11}, "interband_ε2": {"0.5 eV": 24, "0.75 eV": 8.1, "1 eV": 3.3, "1.25 eV": 1.4, "1.5 eV": 0.76, "2 eV": 0.58, "3 eV": 1.7, "5 eV": 5.3}, "colour_CIELAB": {"L*": 48, "a*": -1, "b*": -8, "C*": 8}, "sunlight_absorbed_by_an_opaque_piece_percent": 74, "daylight_through_a_10_nm_film_percent": 86, "width_of_hyperbolic_range_eV": 0.45, "absorption_of_a_small_sphere_in_water_um2_per_um3": {"400 to 700 nm": 2.7, "700 to 1350 nm": 12}, "mean_interband_ε2_from_800_to_2500_nm": 5.4}, "structure": {"cell": {"a": 12.122, "c": 13.185}, "sites": [["Ba", "18e", 0.3803, 0, 0.25], ["Zr", "6a", 0, 0, 0.25], ["Zr", "6b", 0, 0, 0], ["S", "36f", 0.0261, 0.1788, 0.3794]], "relaxed_in": "r²SCAN+rVV10", "starting_structure": "a guess, made by putting other elements into another crystal's structure, and relaxing or resizing it with learned potentials"}, "ground_state": {"method": "r²SCAN+rVV10", "program": "dft", "energy_above_hull_meV_per_atom": 0, "magnetic_order": "none"}, "notes_on_the_results": {"notes": ["The free electrons' plasma energy is 1.41 eV (0.9 across c and 2.1 along c). The plasmon is given for light polarised along c, where the crystal conducts best. With the transitions between bands, the lowest plasmon lies at 1.65 eV, where that polarisation's ε₁ rises through zero and ε₂, with the free electrons' part, is 0.73. By axis, the lowest plasmons are: none under 8 eV (a zero at 0.14 eV is too damped) across c and 1.65 eV along c.", "Up to 8 eV, the mean ε₂ of the transitions between bands has local peaks of 5.4 at 3.8 eV and 8.4 at 5.8 eV. For light polarised along c, the ε₂ of the transitions between bands is already over 1 at 0.3 eV, the lowest energy that is looked at, so no onset is given. But it falls under 1 higher up. Counting only energies below 5 eV, it stays there longest from 1.49 eV, and that stretch ends at 2.77 eV. It stays under 1 from the plasmon up to 2.77 eV, which is a clear window of 1.12 eV.", "At 633 nm, by axis, ε is 6.0 + 0.65i across c and 2.5 + 0.43i along c. Depending on the polarisation, it reflects 18% across c and 5% along c, a contrast of 12 points by the unrounded values.", "Between 0.5 and 5 eV, a small sphere of it in water absorbs with its most prominent peak at 1.37 eV, where its cross-section for each volume is 33 μm² per μm³ and ε is −3.3 + 1.5i for the polarisation that absorbs most. The sphere's plasmon needs ε₁ near −3.5 and a small ε₂.", "From 1.10 eV to 1.55 eV the crystal is hyperbolic: ε₁ is negative for one polarisation and positive for another, and in both larger in size than ε₂. The loss matters least at 1.24 eV, where ε is 3.3 + 1.2i across c and −5.7 + 2.3i along c. Its lower end is set by the positive ε₁, and just beyond it ε is 1.9 + 2.0i across c. Its upper end is set by the negative ε₁, and just beyond it ε is −0.91 + 0.93i along c."]}, "run_times": {"this_property": ["r²SCAN+rVV10 single point with independent-particle optics (22 atoms, 128 k-points, 295 bands, k·p interpolation between the k-points): 69 s on 16 vCPUs (AMD EPYC)."]}}